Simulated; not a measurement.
{"formula": "La8Bi3SbTe4", "space_group": "R-3m", "property": "electric field gradients and quadrupole couplings", "method": {"name": "r²SCAN+rVV10", "program": "dft", "known_error": "In our tests on 74 crystals, 83 quadrupole couplings of various elements lay typically 10% from the measured ones, and within 25% four times in five, though small ones can be far off."}, "notes": ["The gradients are for atoms at rest. Vzz is the tensor's principal value of largest size. A coupling is the size of eQVzz/h, for the isotope's tabulated quadrupole moment Q (Stone, IAEA, INDC(NDS)-0833, 2021, and for Bi arXiv:2503.19488). A site's number counts its element's sites in the structure's order. The gradients are calculated with harder PAW data than usual, which can change the gradients at elements other than Bi by about a tenth.", "Spin–orbit coupling is left out, which can move the gradients at and beside Bi, Sb and Te. In our tests it moved some heavy elements' by next to nothing, and Bi's in Bi₂Se₃ by over half."], "caution": "Some of these results are doubtful; see the notes after them.", "values": {"sites": {"La1": {"Vzz_1e21_V_per_m2": 0.2, "asymmetry": 0.0, "isotope": "139La", "quadrupole_coupling_size_MHz": 0.996, "highest_NQR_line_MHz": 0.213}, "La2": {"Vzz_1e21_V_per_m2": -0.45, "asymmetry": 0.6, "isotope": "139La", "quadrupole_coupling_size_MHz": 2.23, "highest_NQR_line_MHz": 0.459}, "Bi": {"Vzz_1e21_V_per_m2": 3.42, "asymmetry": 0.01, "Vzz_axis": "along c", "isotope": "209Bi", "quadrupole_coupling_size_MHz": 34.9, "highest_NQR_line_MHz": 5.81}, "Sb": {"Vzz_1e21_V_per_m2": 1.5, "asymmetry": 0.0, "isotope": "121Sb", "quadrupole_coupling_size_MHz": 19.7, "highest_NQR_line_MHz": 5.9}, "Te1": {"Vzz_1e21_V_per_m2": -2.2, "asymmetry": 0.0}, "Te2": {"Vzz_1e21_V_per_m2": -1.97, "asymmetry": 0.15}}}, "structure": {"cell": {"a": 9.26, "c": 22.544}, "sites": [["La", "6c", 0, 0, 0.2494], ["La", "18h", 0.165, 0.835, 0.582], ["Bi", "9d", 0.5, 0, 0.5], ["Sb", "3b", 0, 0, 0.5], ["Te", "3a", 0, 0, 0], ["Te", "9e", 0.5, 0, 0]], "relaxed_in": "r²SCAN+rVV10", "starting_structure": "a calculated one from the Alexandria database"}, "ground_state": {"method": "r²SCAN+rVV10", "program": "dft", "energy_above_hull_meV_per_atom": 3, "magnetic_order": "none"}, "notes_on_the_results": {"notes": ["At Bi, a coarser mesh of k-points changes the gradient by 5%.", "Among the atoms of Bi, Vzz lies along 3 different directions.", "By Löwdin's projections, Bi's p orbital along the axis of Vzz holds 1.29 electrons, and the two across it 1.28 each on average. These counts move charge from anions to cations, so they compare only between sites with like neighbours, and to about 0.03 electron. In our tests an imbalance of under 0.2 electron followed the gradient poorly.", "At La1, La2, Sb, Te1 and Te2, a coarser mesh of k-points may change the gradient by up to a quarter, or by 0.04 × 10²¹ V/m² where it is small."]}, "run_times": {"this_property": ["r²SCAN+rVV10 single point with electric field gradients, 2 runs (16 atoms, 800 eV cutoff): 43 s (196 k-points) and 71 s (7×7×7 k-mesh) on 16 vCPUs (AMD EPYC).", "r²SCAN+rVV10 single point (16 atoms, 432 k-points): 40 s on 16 vCPUs (AMD EPYC).", "Together these used 41 vCPU-minutes."]}}